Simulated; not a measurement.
{"formula": "Ca2Pd4GeSi3", "space_group": "P-4m2", "property": "Bader charges", "method": {"name": "r²SCAN, with Bader's analysis of the density", "program": "our DFT code", "known_error": "In our tests on over 100 crystals, our DFT code's and VASP's mean charges of an element differed by 0.01 e in the median, and by about 0.3 e at most, in perchlorates, where our DFT code's match a calculation with all the electrons."}, "notes": ["Sites are numbered by element in the order of the structure's list, and are given only where an element's atoms differ by 0.05 e or more.", "A Bader charge is not an oxidation state: in a salt it's usually smaller, and in an alloy it also counts how the atoms share the space.", "Our own script averages the atoms' charges, and gives any maximum of the density on a bond between two like atoms of a non-metal or metalloid to those atoms.", "Electrons between the atoms, as in an electride, count as an atom's unless the density has a maximum there."], "structure": {"cell": {"a": 4.195, "c": 10.101}, "sites": [["Ca", "2g", 0, 0.5, 0.2519], ["Pd", "1a", 0, 0, 0], ["Pd", "1b", 0.5, 0.5, 0], ["Pd", "2g", 0, 0.5, 0.6355], ["Ge", "1c", 0.5, 0.5, 0.5], ["Si", "1d", 0, 0, 0.5], ["Si", "2g", 0, 0.5, 0.8748]], "relaxed_in": "r²SCAN", "starting_structure": "a calculated one from the Alexandria database"}, "values": {"mean_charges_e": {"Ca": 1.43, "Pd": -0.95, "Ge": 0.07, "Si": 0.28}, "charges_of_unlike_sites_e": {"Pd1": -0.83, "Pd2": -0.84, "Pd3": -1.06, "Si1": 0.22, "Si2": 0.32}, "mean_basin_volumes_Å3": {"Ca": 13.3, "Pd": 21.3, "Ge": 17.4, "Si": 16.2}}, "ground_state": {"method": "r²SCAN", "program": "our DFT code", "energy_above_hull_meV_per_atom": 51, "magnetic_order": "none"}, "run_times": {"this_property": ["Our DFT code, r²SCAN single point with Bader charges (10 atoms, 486 k-points): 44 s on 4 vCPUs (AMD EPYC)."]}}